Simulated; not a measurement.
{"material": "amorphous SiO₂/largely crystalline HfO₂ with an oxide layer of B, at 3.6×10¹⁴ cations/cm²", "family": "thinner and thicker dipole layers between amorphous silica and largely crystalline hafnia", "design": {"dopant": "B", "codopant": null, "share": 50, "cations": 4}, "added_cations_1e14_per_cm2": {"B": 3.63}, "method": "Learned potentials made this structure. NEP89 quenched the two films, and PET-MAD relaxed them, and then, with every mass set to 25 u, melted the middle of the stack at 5000 K, held it at 3200 K for 4.5 ps, cooled it to 1400 K in 9 ps and then to 100 K, and relaxed it. r²SCAN at 500 eV (PAW, Γ point, dipole correction) then relaxed it for up to 12 steps, towards 0.12 eV/Å. Atoms tagged 0 stayed where the potentials put them, and those tagged 2 moved as one body. The undoped stacks' and crystalline oxides' values were calculated beforehand in the DFT code, with the same PAW files. A threshold shift is the vacuum step of a blank, which is the same stack with a layer of HfO₂, less this stack's. The blank's layer has as many cations as this one. What HSE06 adds to the blank is taken from a blank with eight. No cell was tested for whether bonds still join the silica to the hafnia.", "check_against_measurements": "At this dose the method failed its check. With La, Al and Y, mean shifts from the blank were 0.165 V off, where predicting no shift gives 0.166, though the three came out in the measured order. From the stack with no layer, which wasn't the check's zero, they were 0.05 V off. The measured values were interpolated or scaled from other doses, and the other elements and quantities are unchecked at this one. No measured shift was compared for B.", "limits": "There is no silicon channel, gate metal or fixed charge, and the layer was put at the interface by hand. The potentials have no explicit long-range electrostatics. PET-MAD's energies favour large dipoles more than r²SCAN's do, so it probably exaggerates differences between layers. The slab's free faces can set its gap. The melt's height is fixed by an assumed volume for each oxide, which the added thickness mostly repeats.", "note": "This is one small glass. Its step scatters from glass to glass by 0.6 to 1.2 V, depending on the layer, so only the mean of many is a prediction. A state's shares are as the DFT code divides it among the atoms, and another division would give other shares.", "zero_of_the_shifts": "The blank only adds HfO₂ to HfO₂, which should shift nothing, yet its vacuum step lies 0.21 ± 0.05 V from that of the stack with no layer, for an unknown cause. So the zero of these shifts is unsure by about that much, and those from the blank were mostly more negative than the measured ones. This layer's mean shift is negative from the blank and positive from the stack with no layer, so the calculation doesn't show which way it moves a threshold.", "threshold_shift_of_all_cells_V": {"mean": -0.098, "standard_error": 0.08, "cells": 127, "mean_from_the_stack_with_no_layer": 0.111}, "r2SCAN": {"vacuum_step_hafnia_less_silica_eV": -1.438, "slab_gap_eV": 4.275, "highest_filled_state_shares": {"O": 0.94, "Si": 0.01, "Hf": 0.05, "B": 0.01}, "lowest_empty_state_shares": {"O": 0.39, "Si": 0.0, "Hf": 0.61, "B": 0.0}, "threshold_shift_V": -0.444, "largest_force_left_eV_per_angstrom": 0.045, "dopants": {"B": {"effective_coordination_number": 3.2, "oxygen_bond_angstrom": 1.4, "share_of_its_oxygens_on_Si": 0.31, "share_of_its_oxygens_on_Hf": 0.77}}, "Si_O_Si_bridges": 44, "oxygens_on_one_Si": 8, "O_O_bonds": 0}, "structure_from_the_learned_potentials": {"cell_angstrom": [10.5, 10.5, 28.0], "elements": "O O Si O O O O Si O O O Si O O O Si O Si Si O O O O O O O Si O Si Si O O O Si O O Si O Si O Si O O O O Si O O Si O Si O O O O Si O O Si O O Si Si O O Si Si O Si Si O O O Hf O Hf O Hf Hf Hf Hf Hf O O O O O Hf O O O O O O O Hf O Hf O Hf O Hf O O Hf O Hf O Hf O O O Hf O O O O Hf O O O O O Hf O Hf Hf O O O Hf O Hf O O O O Hf O Hf O O O O O O B B O B O O B O", "tags": "0111011001111001111101001101100101010000011001100000110001111011000011011112221212222212111212112221222111221211112221221212112112111111222221211111111111", "positions_angstrom": [[8.967, 6.445, 8.478], [5.29, 3.286, 13.032], [1.412, 3.283, 12.179], [4.694, 6.736, 10.119], [9.405, 0.626, 8.364], [7.818, 8.558, 12.597], [9.244, 4.945, 10.628], [9.169, 3.607, 6.609], [5.308, 5.463, 5.65], [5.44, 0.597, 13.89], [5.802, 9.457, 10.896], [6.662, 8.226, 11.503], [2.88, 7.809, 11.81], [7.286, 8.563, 8.242], [1.901, 3.538, 7.891], [10.396, 0.451, 12.271], [7.279, 0.466, 9.502], [2.067, 4.324, 9.281], [8.834, 0.071, 9.72], [2.782, 9.687, 10.07], [4.008, 9.13, 7.731], [3.67, 4.624, 9.364], [6.119, 5.39, 8.083], [0.86, 5.498, 9.151], [5.944, 1.521, 11.422], [7.448, 2.047, 13.653], [3.455, 10.267, 8.726], [8.483, 4.318, 13.116], [2.378, 9.365, 11.612], [6.698, 5.622, 6.531], [3.082, 10.198, 5.569], [9.376, 0.776, 11.04], [2.336, 0.606, 7.902], [8.012, 3.441, 14.342], [7.866, 4.524, 6.184], [0.754, 1.838, 12.44], [9.377, 0.523, 6.737], [7.292, 7.122, 6.175], [1.704, 3.716, 6.288], [3.676, 7.601, 5.435], [1.979, 0.696, 6.307], [0.789, 9.664, 11.795], [5.547, 7.413, 12.362], [3.804, 6.419, 7.615], [4.608, 0.813, 9.249], [4.041, 4.196, 13.448], [9.027, 2.818, 15.477], [8.884, 2.026, 6.285], [8.414, 7.812, 9.152], [9.402, 3.874, 8.194], [4.685, 5.792, 8.806], [0.396, 0.261, 6.16], [1.772, 3.425, 10.596], [2.667, 3.395, 13.201], [2.661, 4.949, 5.725], [9.754, 5.168, 9.099], [0.123, 4.007, 5.927], [0.476, 4.559, 12.556], [5.926, 1.809, 12.996], [3.904, 5.486, 12.483], [7.442, 7.336, 10.392], [7.172, 8.71, 6.608], [9.523, 5.172, 12.216], [6.879, 4.107, 15.293], [8.358, 9.813, 6.239], [4.127, 9.036, 6.114], [3.829, 6.07, 6.032], [2.122, 2.226, 5.731], [4.185, 6.858, 11.682], [5.865, 0.443, 10.244], [5.762, 9.239, 5.942], [9.332, 8.996, 9.721], [5.367, 8.817, 17.266], [7.592, 3.014, 17.348], [9.574, 0.164, 13.607], [3.871, 9.436, 21.03], [0.37, 5.555, 22.51], [2.118, 1.6, 22.134], [3.471, 3.012, 16.806], [7.367, 4.192, 21.04], [3.66, 10.409, 14.609], [2.12, 6.852, 22.138], [9.11, 5.603, 20.559], [7.372, 8.0, 22.565], [9.107, 0.352, 20.547], [0.369, 7.998, 22.561], [3.824, 9.443, 18.859], [0.369, 4.189, 21.036], [7.415, 9.496, 18.801], [3.009, 10.293, 12.765], [9.466, 0.182, 16.479], [5.622, 8.322, 20.749], [2.004, 4.598, 16.801], [2.118, 5.602, 20.555], [7.524, 6.862, 14.224], [6.079, 7.825, 15.295], [7.367, 2.747, 22.563], [7.369, 9.438, 21.03], [9.116, 3.076, 20.747], [9.32, 6.2, 18.498], [9.118, 8.322, 20.746], [0.368, 9.437, 21.032], [7.364, 0.305, 22.504], [9.441, 2.319, 18.072], [8.213, 0.411, 15.032], [8.891, 8.058, 17.681], [9.115, 1.602, 22.132], [5.617, 3.076, 20.749], [2.228, 0.246, 18.096], [5.62, 5.604, 20.557], [3.518, 1.863, 15.325], [4.434, 8.581, 14.676], [0.195, 3.533, 17.117], [7.232, 1.598, 18.825], [3.871, 0.302, 22.503], [2.121, 3.073, 20.744], [0.369, 2.746, 22.556], [9.162, 0.319, 18.369], [5.616, 0.353, 20.545], [3.87, 7.997, 22.561], [7.248, 4.393, 18.871], [2.119, 8.323, 20.746], [7.123, 7.036, 18.707], [5.621, 6.851, 22.143], [4.377, 4.538, 15.042], [5.6, 5.535, 18.418], [5.617, 1.598, 22.133], [0.63, 6.999, 18.381], [3.841, 4.528, 18.894], [0.361, 0.305, 22.503], [5.792, 0.427, 18.15], [9.128, 4.869, 17.055], [2.159, 5.814, 18.467], [6.727, 1.289, 16.482], [0.45, 4.487, 18.9], [0.438, 10.031, 18.849], [7.366, 5.556, 22.521], [9.118, 6.853, 22.142], [3.866, 2.745, 22.563], [3.869, 4.189, 21.037], [2.116, 0.35, 20.55], [5.455, 3.831, 17.062], [3.869, 5.555, 22.512], [4.09, 1.467, 18.076], [7.307, 9.282, 15.448], [1.641, 2.095, 17.457], [7.725, 8.198, 18.31], [4.346, 8.409, 18.064], [3.932, 7.094, 18.24], [5.634, 4.666, 15.808], [5.798, 6.015, 16.362], [2.57, 10.016, 16.371], [8.252, 7.366, 13.226], [9.342, 6.715, 12.653]]}, "structure_after_r2SCAN": {"cell_angstrom": [10.5, 10.5, 28.0], "elements": "O O Si O O O O Si O O O Si O O O Si O Si Si O O O O O O O Si O Si Si O O O Si O O Si O Si O Si O O O O Si O O Si O Si O O O O Si O O Si O O Si Si O O Si Si O Si Si O O O Hf O Hf O Hf Hf Hf Hf Hf O O O O O Hf O O O O O O O Hf O Hf O Hf O Hf O O Hf O Hf O Hf O O O Hf O O O O Hf O O O O O Hf O Hf Hf O O O Hf O Hf O O O O Hf O Hf O O O O O O B B O B O O B O", "tags": "0111011001111001111101001101100101010000011001100000110001111011000011011112221212222212111212112221222111221211112221221212112112111111222221211111111111", "positions_angstrom": [[8.967, 6.445, 8.478], [5.321, 3.327, 12.958], [1.439, 3.313, 12.17], [4.698, 6.755, 10.108], [9.405, 0.626, 8.364], [7.851, 8.613, 12.552], [9.266, 4.947, 10.625], [9.169, 3.607, 6.609], [5.308, 5.463, 5.65], [5.558, 0.638, 13.811], [5.773, 9.468, 10.924], [6.673, 8.245, 11.496], [2.923, 7.85, 11.833], [7.286, 8.563, 8.242], [1.901, 3.538, 7.891], [10.424, 0.483, 12.249], [7.289, 0.403, 9.496], [2.066, 4.329, 9.276], [8.85, 0.053, 9.714], [2.779, 9.675, 10.055], [4.008, 9.13, 7.731], [3.666, 4.634, 9.367], [6.119, 5.39, 8.083], [0.86, 5.498, 9.151], [6.002, 1.566, 11.351], [7.517, 2.137, 13.555], [3.455, 10.267, 8.726], [8.532, 4.426, 13.078], [2.416, 9.397, 11.608], [6.698, 5.622, 6.531], [3.082, 10.198, 5.569], [9.399, 0.777, 11.02], [2.336, 0.606, 7.902], [8.078, 3.513, 14.274], [7.866, 4.524, 6.184], [0.752, 1.884, 12.441], [9.377, 0.523, 6.737], [7.292, 7.122, 6.175], [1.704, 3.716, 6.288], [3.676, 7.601, 5.435], [1.979, 0.696, 6.307], [0.834, 9.7, 11.812], [5.592, 7.394, 12.365], [3.804, 6.419, 7.615], [4.608, 0.813, 9.249], [4.076, 4.223, 13.408], [9.087, 2.87, 15.396], [8.884, 2.026, 6.285], [8.414, 7.812, 9.152], [9.402, 3.874, 8.194], [4.685, 5.792, 8.806], [0.396, 0.261, 6.16], [1.78, 3.425, 10.588], [2.697, 3.414, 13.192], [2.661, 4.949, 5.725], [9.754, 5.168, 9.099], [0.123, 4.007, 5.927], [0.534, 4.612, 12.552], [5.998, 1.871, 12.916], [3.902, 5.506, 12.445], [7.439, 7.344, 10.388], [7.172, 8.71, 6.608], [9.594, 5.243, 12.184], [6.95, 4.17, 15.218], [8.358, 9.813, 6.239], [4.127, 9.036, 6.114], [3.829, 6.07, 6.032], [2.122, 2.226, 5.731], [4.212, 6.884, 11.673], [5.872, 0.437, 10.228], [5.762, 9.239, 5.942], [9.356, 8.982, 9.71], [5.476, 8.878, 17.17], [7.696, 3.08, 17.264], [9.604, 0.192, 13.578], [3.991, 9.523, 20.93], [0.489, 5.642, 22.409], [2.238, 1.686, 22.033], [3.585, 3.077, 16.745], [7.486, 4.279, 20.94], [3.766, 10.469, 14.539], [2.239, 6.939, 22.038], [9.229, 5.689, 20.458], [7.491, 8.087, 22.464], [9.227, 0.438, 20.446], [0.489, 8.084, 22.46], [3.951, 9.519, 18.766], [0.488, 4.276, 20.935], [7.534, 9.569, 18.7], [3.079, 10.366, 12.71], [9.493, 0.261, 16.395], [5.742, 8.408, 20.649], [2.115, 4.66, 16.701], [2.238, 5.688, 20.454], [7.665, 6.92, 14.191], [6.168, 7.878, 15.206], [7.486, 2.834, 22.462], [7.488, 9.525, 20.93], [9.235, 3.162, 20.646], [9.411, 6.26, 18.386], [9.238, 8.409, 20.646], [0.487, 9.524, 20.931], [7.483, 0.392, 22.404], [9.558, 2.403, 17.972], [8.229, 0.487, 14.966], [9.002, 8.118, 17.568], [9.234, 1.688, 22.032], [5.737, 3.162, 20.648], [2.341, 0.328, 18.009], [5.74, 5.691, 20.456], [3.687, 1.916, 15.277], [4.528, 8.649, 14.592], [0.308, 3.604, 16.998], [7.35, 1.663, 18.724], [3.99, 0.389, 22.403], [2.24, 3.159, 20.643], [0.489, 2.832, 22.455], [9.276, 0.415, 18.284], [5.736, 0.439, 20.444], [3.989, 8.083, 22.46], [7.387, 4.493, 18.766], [2.239, 8.409, 20.646], [7.224, 7.118, 18.611], [5.74, 6.938, 22.042], [4.457, 4.6, 14.978], [5.706, 5.618, 18.329], [5.736, 1.685, 22.033], [0.725, 7.062, 18.337], [3.942, 4.609, 18.803], [0.48, 0.391, 22.402], [5.887, 0.486, 18.068], [9.26, 4.949, 16.925], [2.252, 5.882, 18.358], [6.763, 1.379, 16.396], [0.565, 4.542, 18.794], [0.552, 10.124, 18.756], [7.485, 5.642, 22.42], [9.237, 6.939, 22.042], [3.985, 2.831, 22.462], [3.989, 4.275, 20.936], [2.236, 0.436, 20.45], [5.558, 3.912, 17.0], [3.988, 5.641, 22.412], [4.198, 1.55, 18.034], [7.365, 9.345, 15.389], [1.75, 2.151, 17.344], [7.843, 8.272, 18.204], [4.456, 8.476, 17.971], [4.032, 7.171, 18.149], [5.719, 4.73, 15.742], [5.887, 6.084, 16.274], [2.7, 10.073, 16.304], [8.346, 7.43, 13.164], [9.439, 6.804, 12.568]]}, "run_times": ["melt and quench of 2 cells with the learned potential PET-MAD, 64 runs (154 atoms): 2,157 to 5,452 s each on 4 vCPUs (AMD EPYC, Intel Xeon).", "r²SCAN relaxation, 128 runs (154 atoms): 102 to 802 s each on 16 vCPUs (AMD EPYC, Intel Xeon).", "HSE06 single point, 4 runs (154 atoms): 323 to 417 s each on 16 vCPUs (AMD EPYC)."]}